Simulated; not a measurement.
{"formula": "TaNb2Fe", "space_group": "I4/mmm", "property": "relaxed structure and formation energy", "method": {"name": "r²SCAN", "program": "dft", "known_error": "On magnetic metals in our tests, it missed measured formation enthalpies by 0.08 eV per atom and volumes by 2% on average. Its competing phases and elements may have used any of our builds. Put on one zero, their energies agreed within 0.13 meV per atom in nine of ten, but about one magnetic run in fifty ended in another state."}, "notes": ["A learned potential took the relaxation's first steps, and DFT finished it. No distortion of lower symmetry was looked for, except any that an order of spins or orbitals brings, so the crystal may be unstable against one.", "The values with spin–orbit coupling rest on a further run, with no atom moved and the spins started along c. All the others leave it out.", "The hull is built from a list of measured and predicted phases of these elements, in the same method. Most of those were relaxed by a learned potential and then loosely by DFT, which in a few left the potential's cell as it was.", "In our tests the cohesive energies of 22 transition metals missed by 0.4 eV per atom on average, and a compound carries its elements' errors in proportion.", "The states at the Fermi level are averaged over about 0.1 eV.", "A label such as Nb1 counts that element's sites, in the structure's order.", "The formation energy is relative to bcc Ta, bcc Nb and ferromagnetic bcc Fe.", "Our list of phases has no other structure of this formula, so none was compared.", "r²SCAN puts the magnetic metals Cr, Fe and Co too low in energy beside many of their compounds, so one that has been made can seem unstable, most of all where that element is among its competing phases. In our tests, the formation energies of CoSb, Co₂P, Zr₂Co, HfCo₂, FeGe, FeSi and Cr₃Si lay about 0.1 to 0.2 eV per atom above measured ones, but those of Pt's alloys with Cr or Fe (CrPt₃, FePt, FePt₃ and Fe₃Pt) lay about as far below.", "r²SCAN can give a metal moments that are too large, or that the real one lacks, and can choose the wrong order."], "values": {"formation_energy_eV_per_atom": 0.031, "energy_above_hull_meV_per_atom": 77, "cohesive_energy_eV_per_atom": 6.34, "band_gap_eV": 0.0, "states_at_fermi_level_per_eV_per_atom": 0.71, "unenhanced_sommerfeld_coefficient_mJ_per_K2_per_mol_of_atoms": 1.68, "density_g_per_cm3": 10.73, "volume_Å3_per_atom": 16.35, "magnetic_order": "antiferromagnetic", "kind_of_order_is_decided_in_this_method": true, "net_moment_μB_per_formula_unit": 0.0, "formation_energy_with_spin_orbit_eV_per_atom": 0.027, "band_gap_with_spin_orbit_eV": 0.0, "states_at_fermi_level_with_spin_orbit_per_eV_per_atom": 0.71, "dimensions_of_bonding": 3, "is_polar": false, "nearest_neighbours_Å": {"Nb–Fe": 2.72, "Ta–Fe": 2.72, "Nb–Nb": 2.82}, "neighbours": {"Ta": "4 Fe at 2.72 Å, 9 Nb (4 at 2.82, 1 at 3.01 and 4 at 3.20 Å) and 1 Ta at 3.37 Å", "Nb1": "8 Nb (4 at 2.82 and 4 at 3.20 Å), 4 Ta at 2.82 Å and 2 Fe at 3.19 Å", "Nb2": "4 Fe at 2.72 Å, 5 Nb (4 at 2.82 and 1 at 3.36 Å) and 5 Ta (1 at 3.01 and 4 at 3.20 Å)", "Fe": "4 Ta at 2.72 Å, 6 Nb (4 at 2.72 and 2 at 3.19 Å) and 4 Fe at 3.20 Å"}, "lowest_mixture_of_other_formulas": [{"formula": "Nb", "share_of_atoms": 0.5}, {"formula": "Ta7Fe6", "space_group": "R-3m", "share_of_atoms": 0.25, "formation_energy_eV_per_atom": -0.089, "structure_is_from": "the Materials Project"}, {"formula": "Ta6Fe7", "space_group": "R-3m", "share_of_atoms": 0.25, "formation_energy_eV_per_atom": -0.094, "structure_is_from": "the Materials Project"}], "energy_above_that_mixture_meV_per_atom": 77}, "structure": {"cell": {"a": 4.529, "c": 12.754}, "sites": [["Ta", "4e", 0, 0, 0.1319], ["Nb", "4c", 0, 0.5, 0], ["Nb", "4e", 0, 0, 0.3683], ["Fe", "4d", 0, 0.5, 0.25]], "relaxed_in": "r²SCAN", "before_relaxation": {"source": "a calculated one from the Alexandria database", "space_group": "I4/mmm", "cell": {"a": 4.529, "c": 12.806}, "sites": [["Ta", "4e", 0, 0, 0.133], ["Nb", "4c", 0, 0.5, 0], ["Nb", "4e", 0, 0, 0.3682], ["Fe", "4d", 0, 0.5, 0.25]]}}, "run_times": {"relaxation_and_ground_state": ["The learned potential PET-OMat, first guess at the structure, which DFT may not use (8 atoms): 7 s on 4 vCPUs (Intel Xeon).", "r²SCAN single point, 4 runs (8 atoms, spin-polarised): from 16 s (75 k-points) to 26 s (256 k-points, light settings) on 4 vCPUs (AMD EPYC), summing to 84 s.", "r²SCAN relaxation, 4 runs (spin-polarised): from 9 s (8 atoms, 256 k-points, 6 steps) to 35 s (16 atoms, 392 k-points, 4 steps) on 16 vCPUs (AMD EPYC), summing to 76 s.", "r²SCAN single point, 12 runs: from 6 s (8 atoms, 243 k-points, light settings) to 30 s (16 atoms, 128 k-points, spin-polarised, light settings) on 4 vCPUs (AMD EPYC), summing to 3.5 min.", "r²SCAN single point, 6 runs (spin-polarised): from 13 s (16 atoms, 128 k-points, light settings) to 28 s (16 atoms, 392 k-points) on 16 vCPUs (AMD EPYC), summing to 99 s.", "r²SCAN single point with band energies (16 atoms, 392 k-points, bands at 93 k-points, spin-polarised): 53 s on 16 vCPUs (AMD EPYC).", "r²SCAN single point with density of states (16 atoms, 147 k-points, 1,176-point k-mesh for the density of states, spin-polarised): 37 s on 16 vCPUs (AMD EPYC).", "r²SCAN+SOC single point with density of states (16 atoms, 147 k-points, 1,176-point k-mesh for the density of states): 93 s on 16 vCPUs (AMD EPYC).", "Together these used 1.9 vCPU-hours."]}}